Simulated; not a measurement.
{"formula": "Sr2AgAu", "space_group": "Amm2", "property": "orbital make-up of the electronic states", "method": {"name": "r²SCAN, with Löwdin's projections of the states", "program": "our DFT code", "known_error": "In our tests on 61 crystals, our DFT code and VASP agreed within 0.05 eV on a centre and 1 point on a share nine times in ten, but another choice of orbitals often changes a share by 10 to 60% of itself, and typically moves a centre by 0.1 eV, or by 0.3 for an early metal's d and 0.7 for a metal's p."}, "notes": ["Our DFT code projects the states on free atoms' orbitals, made orthogonal by Löwdin's method, and our own script averages over energy, so counts and shares are approximate.", "A shell's centre is the mean energy of the middle 80% of its filled states, over all its element's atoms, and its marks are the means around their 10% and 90% points. Its count includes its share of the bonds, so a formally empty shell has one too.", "Energies are from the Fermi level, and states are counted down to −12 eV. A shell may have gaps between its marks, so its centre is a mean and needn't be a level. Weight in a distant band can pull a mark far out, and the centre too.", "Densities of states are of both spins, and are converged to about 5%, except beside narrow peaks and in dips. Those at the Fermi level are averaged over about 0.1 eV, so beside a steep edge they take in its tail.", "The rest of the states lies in shells that aren't named, such as most elements' outer s, or in no orbital, as between the atoms. Most metals' empty p shells aren't projected on, so their neighbours' counts and shares take in part of that weight.", "The empty d shell of Sr is projected on for the shares, and not for the counts.", "The d shell of Sr is wide enough to take in part of the neighbours' states, so its weight at the Fermi level can be too high.", "These states are calculated without spin–orbit coupling, which would split Au 5d."], "structure": {"cell": {"a": 4.743, "b": 4.379, "c": 11.718}, "sites": [["Sr", "2a", 0, 0, 0], ["Sr", "2b", 0.5, 0, 0.2785], ["Ag", "2a", 0, 0, 0.7095], ["Au", "2b", 0.5, 0, 0.5655]], "relaxed_in": "r²SCAN", "starting_structure": "a calculated one from the Open Quantum Materials Database"}, "values": {"filled_shells": {"Ag 4d": {"electrons_per_atom": 9.9, "centre_eV": -5.14, "lower_mark_eV": -5.6, "upper_mark_eV": -4.3}, "Au 5d": {"electrons_per_atom": 9.9, "centre_eV": -4.62, "lower_mark_eV": -5.5, "upper_mark_eV": -4.1}}, "states_at_the_fermi_level_per_eV_per_atom": 0.61, "mean_states_per_eV_per_atom_in_ranges_from_the_fermi_level": {"−1.5 to 0 eV": 0.33, "−0.3 to 0 eV": 0.53, "0 to 0.3 eV": 0.59, "0 to 1.5 eV": 0.79}, "shares_at_the_fermi_level_percent": {"Sr 4d": 59, "Au 5d": 2, "Ag 4d": 1, "the rest": 38}, "states_at_the_fermi_level_per_eV_per_atom_of_its_element": {"Sr 4d": 0.72, "Ag 4d": 0.03, "Au 5d": 0.043}}, "ground_state": {"method": "r²SCAN", "program": "our DFT code", "energy_above_hull_meV_per_atom": 0, "magnetic_order": "none"}, "notes_on_the_results": {"notes": ["Within 1.5 eV of the Fermi level the density of states, per eV and atom and averaged over about 0.1 eV, is highest (1.18) at +0.75 eV. Within 1.5 eV of the Fermi level it is lowest (0.067) at the lower end of that range."]}, "run_times": {"this_property": ["Our DFT code, r²SCAN single point with density of states, 2 runs (4 atoms, 648 k-points, 3,584-point k-mesh for the density of states): 29 to 34 s each on 16 vCPUs (AMD EPYC).", "Of these, the runs added for the analysis of the shells (methods run: r²SCAN) used 7.7 vCPU-minutes.", "Of these, the runs added for the analysis of the Fermi level (methods run: r²SCAN) used 9.1 vCPU-minutes.", "A calculation may also rest on runs that weren't added for it."]}}